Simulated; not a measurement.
{"formula": "TiIrZnAl", "space_group": "F-43m", "property": "second-order optical susceptibility", "method": {"name": "r²SCAN perturbation theory to third order, for the electrons at low frequency with the ions held", "program": "The DFT code, with our own scripts for the figures over directions", "known_error": "In our tests on CdTe, ZnGeP₂, GaAs and ZnO, whose gaps in r²SCAN are under 1.5 eV, the largest entries were 1.2, 1.2, 1.35 and 3.2 times those measured with infrared light (ZnO's by Zu et al., arXiv:2304.14532), and a smaller entry was far rougher."}, "notes": ["The response has local fields but no excitons, and keeps r²SCAN's own gap, which is about 0.4 eV on its k-mesh, though a mesh can miss the band edges.", "d is half of χ⁽²⁾, in Voigt's notation with x, y and z along a, b and c. Symmetry, and Kleinman's at low frequency, gives the entries that aren't listed, and all change sign in the inverted crystal.", "A powder's d is Kurtz and Perry's root mean square over orientations, which ignores phase matching. The largest d is a size, without its sign.", "A direction in square brackets is a lattice vector's.", "The values leave out spin–orbit coupling.", "The remaining notes are on the crystal's structure and ground state.", "In an intermetallic compound, boride, carbide or silicide of a transition metal, the gap in r²SCAN can be too wide as well as too narrow."], "values": {"powder_d_pm_per_V": 149, "largest_d_with_pump_and_harmonic_polarised_alike_pm_per_V": 203, "light_polarised_for_that_d": "along [111]", "d_pm_per_V": {"d14": -176}, "refractive_index": 4.956, "miller_ratio_pm_per_V": 0.011}, "structure": {"cell": {"a": 6.117}, "sites": [["Ti", "4a", 0, 0, 0], ["Ir", "4c", 0.25, 0.25, 0.25], ["Zn", "4d", 0.75, 0.75, 0.75], ["Al", "4b", 0.5, 0.5, 0.5]], "relaxed_in": "r²SCAN", "starting_structure": "a calculated one from the Alexandria database"}, "ground_state": {"method": "r²SCAN", "program": "dft", "energy_above_hull_meV_per_atom": 0, "magnetic_order": "none"}, "notes_on_the_results": {"notes": ["Miller's ratio is the powder's d over the cube of the mean linear susceptibility. The run bounds its own numerical error at 0.48 pm/V in an entry of d."]}, "run_times": {"this_property": ["r²SCAN DFPT Raman tensors and χ⁽²⁾ with their ground state (4 atoms, 6×6×6 k-mesh, 10×10×10 k-mesh for the density and further k-points of its own for the field's response): 19 s on 16 vCPUs (AMD EPYC)."]}}